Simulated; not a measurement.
{"material": "PdS₂ on ZrSe₂", "family": "stacked monolayers of transition-metal dichalcogenides", "design": {"first": "ZrSe2", "second": "PdS2"}, "what": "The band offsets of one monolayer on another. The barrier for an electron is the second sheet's conduction edge less the first's, and for a hole the first's valence edge less the second's. Where a sheet's two faces are of different elements, the one named last faces the other sheet. A polar sheet's free structure may be given either way up. No sheet's stability was tested. Structures are Cartesian, in Å.", "method": "The programs are VASP 6.6.1 (our patched build r9) and our DFT code, both without spin polarisation. Each free sheet is relaxed in r²SCAN+rVV10 in VASP, within its structure type, after a rough relaxation in PBEsol. Its band edges against the vacuum are from HSE06 in VASP, plus a shift by spin–orbit coupling. Its r²SCAN edges, which are given for comparison, are also VASP's, without the coupling. For ZrSe₂, the spin–orbit shift is from r²SCAN in VASP. For PdS₂, the spin–orbit shift is from r²SCAN in VASP. A slightly strained common cell gives the spacing, the binding and the dipole that joining makes, which is added to the offsets. The stack is relaxed in r²SCAN+rVV10 in VASP, with no dipole correction, and then in our DFT code, with a dipole correction, to forces of 0.03 eV/Å. Its binding and dipole are from single points in r²SCAN+rVV10 in our DFT code, with a dipole correction and without spin–orbit coupling. The common cell stands for a twisted or incommensurate stack, on which the spacing and binding depend. The sheets' mixing of states and screening of each other are left out, as are excitons, and an alloy is one ordered cell. The check against measurements used only VASP, with spin–orbit shifts from r²SCAN, so the steps in our DFT code are untested against measurement.", "check_against_measurements": {"summary": "Five measured barriers for electrons, all between dichalcogenides of Mo, W or Pt, were missed by 0.07 eV on average, and the difference between two that share a sheet by 0.13 eV, against 0.29 for predicting no change. Three are differences of excitons' energies that neglect their binding, so are probably too small (Baranowski 2017, Catanzaro 2023, Zhao 2024), one is converted from a valence offset (Li 2021, with Goryca 2019's gaps), and the only one from tunnelling spectra was missed by 0.26 eV (Zhang 2025). No polar sheet, no sheet of Zr, Hf or Pd, and no gap or binding energy was checked.", "properties": {"barrier for electrons": {"bar": "missed, with only five measured junctions and four independent changes, where it asks for six of each (their error in a change was 0.13 eV, against 0.29 for predicting none)", "least_change_taken_as_resolved": "0.3 eV"}}, "failed": {"barrier for holes": "an error in a change of 1.12 eV, against a bar of 0.35 and 1.07 for predicting no change, mostly through three doubtful measurements among nine"}}, "caution": "Some of these results are doubtful; see the notes after them.", "first": {"name": "ZrSe2", "formula": "ZrSe2", "structure_type": "octahedra, like CdI₂", "edges_against_the_facing_vacuum_eV": {"r2SCAN": {"valence": -5.984, "conduction": -5.126}, "HSE06": {"valence": -6.212, "conduction": -4.981}, "HSE06_with_spin_orbit_shift": {"valence": -6.053, "conduction": -4.978}}, "edges_in_this_cell's_zone": ["Γ", "M"], "gap_eV": 1.075, "least_direct_gap_eV": 1.757, "vacuum_rise_from_far_to_facing_side_eV": -0.0, "before_relaxing": {"symbols": ["Se", "Zr", "Se"], "cell": [[3.8896, 0.0, 0.0], [-1.9448, 3.368492, 0.0], [0.0, 0.0, 17.069465]], "positions": [[0.0, 2.245662, 7.0], [0.0, 0.0, 8.534733], [1.9448, 1.122831, 10.069465]]}, "relaxed": {"symbols": ["Se", "Zr", "Se"], "cell": [[3.796468, 0.0, 0.0], [-1.898234, 3.287837, 0.0], [0.0, 0.0, 17.132523]], "positions": [[-0.0, 2.191892, 7.0], [-0.0, 0.0, 8.566262], [1.898234, 1.095946, 10.132523]]}}, "second": {"name": "PdS2", "formula": "PdS2", "structure_type": "pentagons, like PdSe₂", "edges_against_the_facing_vacuum_eV": {"r2SCAN": {"valence": -5.717, "conduction": -4.298}, "HSE06": {"valence": -6.219, "conduction": -3.982}, "HSE06_with_spin_orbit_shift": {"valence": -6.212, "conduction": -3.998}}, "edges_in_this_cell's_zone": ["0.41 Å⁻¹ from Γ", "0.81 Å⁻¹ from Γ"], "gap_eV": 2.214, "least_direct_gap_eV": 2.674, "vacuum_rise_from_far_to_facing_side_eV": -0.0, "before_relaxing": {"symbols": ["Pd", "Pd", "S", "S", "S", "S"], "cell": [[5.4168, 0.0, 0.0], [0.0, 5.5388, 0.0], [0.0, 0.0, 15.3176]], "positions": [[0.0, 0.0, 7.6588], [2.7084, 2.7694, 7.6588], [2.112552, -0.636962, 7.0], [-2.112552, 0.636962, 8.3176], [0.595848, 2.132438, 7.0], [-0.595848, -2.132438, 8.3176]]}, "relaxed": {"symbols": ["Pd", "Pd", "S", "S", "S", "S"], "cell": [[5.40475, 0.0, 0.0], [0.0, 5.522563, 0.0], [0.0, 0.0, 15.2937]], "positions": [[0.0, 0.0, 7.64685], [2.702375, 2.761282, 7.64685], [2.150235, 4.914822, 7.0], [3.254515, 0.607741, 8.2937], [0.55214, 2.15354, 7.0], [4.85261, 3.369023, 8.2937]]}}, "alignment": "type I, with both carriers lowest in ZrSe₂", "barriers_from_first_into_second_eV": {"electron": 0.908, "hole": 0.231}, "stack": {"principal_strains": [[0.0103, -0.0117], [0.0122, -0.01]], "spacing_A": 3.124, "rigid_binding_meV_per_A2": 15.85, "rise_of_second_sheet_by_the_dipole_eV": -0.072, "before_relaxing": {"symbols": ["Se", "Zr", "Se", "Se", "Zr", "Se", "Se", "Zr", "Se", "Se", "Zr", "Se", "Se", "Zr", "Se", "Se", "Zr", "Se", "Se", "Zr", "Se", "Se", "Zr", "Se", "Se", "Zr", "Se", "Se", "Zr", "Se", "Se", "Zr", "Se", "Se", "Zr", "Se", "Pd", "Pd", "S", "S", "S", "S", "Pd", "Pd", "S", "S", "S", "S", "Pd", "Pd", "S", "S", "S", "S", "Pd", "Pd", "S", "S", "S", "S", "Pd", "Pd", "S", "S", "S", "S"], "cell": [[7.660375, 0.0, 0.0], [3.620118, 19.522486, 0.0], [0.0, 0.0, 21.765223]], "positions": [[7.496988, 15.184155, 7.0], [5.570223, 16.268738, 8.566262], [5.593565, 14.099573, 10.132523], [3.666801, 15.184155, 7.0], [9.400411, 16.268738, 8.566262], [9.423752, 14.099573, 10.132523], [5.616906, 11.930408, 7.0], [3.690141, 13.014991, 8.566262], [3.713482, 10.845825, 10.132523], [9.447093, 11.930408, 7.0], [7.520329, 13.014991, 8.566262], [7.54367, 10.845825, 10.132523], [3.736824, 8.67666, 7.0], [1.810059, 9.761243, 8.566262], [1.8334, 7.592078, 10.132523], [7.567011, 8.67666, 7.0], [5.640246, 9.761243, 8.566262], [5.663588, 7.592078, 10.132523], [5.686929, 5.422912, 7.0], [3.760164, 6.507495, 8.566262], [3.783506, 4.33833, 10.132523], [1.856742, 5.422912, 7.0], [7.590352, 6.507495, 8.566262], [7.613693, 4.33833, 10.132523], [3.806847, 2.169165, 7.0], [1.880082, 3.253748, 8.566262], [1.903423, 1.084582, 10.132523], [7.637034, 2.169165, 7.0], [5.71027, 3.253748, 8.566262], [5.733611, 1.084582, 10.132523], [5.546883, 18.437903, 7.0], [0.0, 0.0, 8.566262], [3.643459, 17.353321, 10.132523], [9.37707, 18.437903, 7.0], [3.830187, -0.0, 8.566262], [7.473647, 17.353321, 10.132523], [7.802319, 15.787989, 14.118373], [7.844333, 11.883491, 14.118373], [9.741303, 10.759798, 14.765223], [5.947363, 13.007186, 13.471523], [8.925302, 13.866542, 14.765223], [6.763364, 9.900442, 13.471523], [4.014146, 11.883492, 14.118373], [4.05616, 7.978994, 14.118373], [5.95313, 6.8553, 14.765223], [2.159189, 9.102688, 13.471523], [5.137129, 9.962044, 14.765223], [2.97519, 5.995944, 13.471523], [7.886347, 7.978994, 14.118373], [7.928361, 4.074497, 14.118373], [2.164956, 2.950803, 14.765223], [6.031391, 5.198191, 13.471523], [9.00933, 6.057547, 14.765223], [6.847392, 2.091447, 13.471523], [4.098174, 4.074497, 14.118373], [4.140188, 0.17, 14.118373], [9.657276, 18.568792, 14.765223], [2.243217, 1.293694, 13.471523], [5.221157, 2.15305, 14.765223], [6.679336, 17.709436, 13.471523], [0.31, 0.17, 14.118373], [3.972132, 15.787988, 14.118373], [5.869102, 14.664295, 14.765223], [9.735536, 16.911683, 13.471523], [5.053101, 17.771039, 14.765223], [2.891163, 13.804939, 13.471523]]}, "relaxed": {"symbols": ["Se", "Zr", "Se", "Se", "Zr", "Se", "Se", "Zr", "Se", "Se", "Zr", "Se", "Se", "Zr", "Se", "Se", "Zr", "Se", "Se", "Zr", "Se", "Se", "Zr", "Se", "Se", "Zr", "Se", "Se", "Zr", "Se", "Se", "Zr", "Se", "Se", "Zr", "Se", "Pd", "Pd", "S", "S", "S", "S", "Pd", "Pd", "S", "S", "S", "S", "Pd", "Pd", "S", "S", "S", "S", "Pd", "Pd", "S", "S", "S", "S", "Pd", "Pd", "S", "S", "S", "S"], "cell": [[7.660375, 0.0, 0.0], [3.620118, 19.522486, 0.0], [0.0, 0.0, 21.677645]], "positions": [[7.738152, 15.249095, 7.00462], [5.821358, 16.42786, 8.501918], [5.853161, 14.354552, 10.222947], [3.923017, 15.242664, 7.010954], [9.656581, 16.425722, 8.476726], [9.670728, 14.360541, 10.190745], [5.858538, 12.029823, 7.225262], [3.945597, 13.17625, 8.737685], [3.959928, 11.046436, 10.403853], [9.698277, 12.043737, 7.207513], [7.768751, 13.17979, 8.720437], [7.820794, 11.05525, 10.387671], [3.998591, 8.880504, 7.269713], [2.060641, 9.919129, 8.834367], [2.092472, 7.679219, 10.319523], [7.799398, 8.877142, 7.274199], [5.890879, 9.912358, 8.886365], [5.913832, 7.668857, 10.368887], [5.938624, 5.662836, 7.122676], [4.015052, 6.644955, 8.739857], [4.0348, 4.376757, 10.171833], [2.097463, 5.669999, 7.116794], [7.83895, 6.647297, 8.758842], [7.879973, 4.377635, 10.193082], [4.061853, 2.397182, 6.92335], [2.130081, 3.397964, 8.527895], [2.170878, 1.161846, 9.975007], [7.877251, 2.387726, 6.932043], [5.96488, 3.397151, 8.553913], [5.983261, 1.152224, 9.994302], [5.787142, 18.546031, 6.854567], [0.251688, 0.147086, 8.408026], [3.899853, 17.537072, 10.043041], [9.634482, 18.55503, 6.843546], [4.083052, 0.14772, 8.376342], [7.742218, 17.543987, 10.011326], [7.495984, 15.606958, 13.861428], [7.544694, 11.707455, 14.032884], [1.771167, 10.57361, 14.725248], [5.628485, 12.794996, 13.384523], [8.591831, 13.709888, 14.6306], [6.458011, 9.743132, 13.394863], [3.708958, 11.679972, 14.066745], [3.755554, 7.802297, 13.961633], [5.658579, 6.668358, 14.591698], [1.8532, 8.968615, 13.368978], [4.820962, 9.745939, 14.692557], [2.687852, 5.827846, 13.297708], [7.584355, 7.805012, 13.951966], [7.636275, 3.904535, 13.937303], [1.87217, 2.781715, 14.614279], [5.731405, 5.026766, 13.287729], [1.042488, 5.879167, 14.580309], [6.563928, 1.936074, 13.305204], [3.798121, 3.893379, 13.92609], [3.839811, -0.012711, 13.861072], [9.355125, 18.367008, 14.48549], [1.930105, 1.140284, 13.306011], [4.898683, 1.952485, 14.561323], [6.377345, 17.538822, 13.197322], [0.005164, -0.013212, 13.885311], [3.670377, 15.599113, 13.898553], [5.576768, 14.512132, 14.587647], [9.436356, 16.706249, 13.198354], [4.742843, 17.583481, 14.502433], [2.605933, 13.588259, 13.397606]]}}, "notes_on_the_results": {"warnings": ["One barrier is too near zero for this method to settle the type of alignment.", "In this cell ZrSe₂ ripples by 0.4 Å from crest to trough, in r²SCAN+rVV10. The spacing is between the faces' mean heights, and the binding is against the sheets held in that shape."]}, "run_times": ["relaxation in r²SCAN+rVV10, in our DFT code (66 atoms): 98 s on 16 vCPUs (AMD EPYC).", "single point in r²SCAN+rVV10, in our DFT code (66 atoms): 70 s on 16 vCPUs (Intel Xeon).", "single point in r²SCAN+rVV10, in our DFT code, 2 runs (30 to 36 atoms): 33 to 97 s each on 8 vCPUs (Intel Xeon)."]}